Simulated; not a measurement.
{"formula": "Co3Ni4", "space_group": "I4/mmm", "property": "magnetic moments under pressure", "method": {"name": "r²SCAN, from cells of slightly less and more volume with the shape and atoms relaxed, at 0 K", "program": "dft", "known_error": "In our tests of r²SCAN on three strongly magnetic metals, the net moment's fall with pressure was within 12% of the measured one in two of them, but three times too small in YFe₂, and in 29 crystals whose d ln m/d ln V was 1 or more, another meta-GGA found no magnetic order in half, and typically differed by a factor of two in the rest."}, "notes": ["The remaining notes are on the crystal's structure and ground state.", "r²SCAN puts the magnetic metals Cr, Fe and Co too low in energy beside many of their compounds, so one that has been made can seem unstable, most of all where that element is among its competing phases.", "r²SCAN can give a metal moments that are too large, or that the real one lacks, and can choose the wrong order."], "structure": {"cell": {"a": 2.459, "c": 24.513}, "sites": [["Co", "2a", 0, 0, 0], ["Co", "4e", 0, 0, 0.2855], ["Ni", "4e", 0, 0, 0.1434], ["Ni", "4e", 0, 0, 0.4287]], "relaxed_in": "r²SCAN", "starting_structure": "a calculated one from the Alexandria database"}, "values": {"log_moment_slope_with_log_volume": 0.42, "hydrostatic_bulk_modulus_GPa": 222}, "ground_state": {"method": "r²SCAN", "program": "dft", "energy_above_hull_meV_per_atom": 19, "magnetic_order": "ferromagnetic"}, "notes_on_the_results": {"notes": ["With 2% less and more volume (steps of 0.02 in ln V), and the shape and atoms relaxed, in the same magnetic order, the pressure changes by +4.67 and −4.22 GPa, which is a bulk modulus of 222 GPa. Each 1% of volume changes a by 0.33% and c by 0.35%.", "The integral of the spin density's size, which is 1.40 μB per atom, changes by −0.80% when squeezed and by +0.89% when stretched, so d ln m/d ln V is 0.42. The net moment changes by −0.046 and +0.056 μB per formula unit."]}, "run_times": {"this_property": ["r²SCAN relaxation in a fixed cell, 7 runs (7 atoms, 1,323 k-points, spin-polarised): from 13 s to 26 s (both of those: 1 step) on 16 vCPUs, summing to 2.2 min."]}}